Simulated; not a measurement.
{"material": "AlN with B on 8.33% of the cation sites, as a (0001) film at -1% biaxial strain", "wanted": "its permittivity, stiffness and piezoelectric constants", "series": ["AlN with 4 X on cation sites, in a cell of 48 formula units, as a film at -1% strain: the element X changes", "AlN with n B on cation sites, in a cell of 48 formula units, as a film at -1% strain: the number n changes", "AlN with 4 B on cation sites, in a cell of 48 formula units, as a film: the strain changes", "Wurtzites with 4 B on cation sites, in a cell of 48 formula units, as a film at -1% strain: the host changes"], "method": "Plane-wave PAW DFT in our DFT code, at 0 K, in a neutral periodic cell of 48 formula units, Al44B4N48, with a smooth cutoff centred at 570 eV (510 in HSE06). Structures were searched with the learned potential PET-MAD, and relaxed on the forces of r²SCAN+rVV10. The cations are in one fixed quasi-random arrangement. The film is a bulk cell with no surfaces, whose plane is held at this strain from the same composition's stress-free wurtzite phase (positive is tensile). Its height is free. Values in r²SCAN, PBEsol and LDA are each relaxed again in that functional, on its own lattice. Gaps are between the last filled and the first empty level on four k-points that include Γ, after a search for lower electronic states, and HSE06's are on the r²SCAN+rVV10 structures. Optical permittivities and Born charges are by perturbation theory, on k-points that our DFT code refines. The ions' harmonic response, the stiffness and the Berry phases are by finite differences on the k-point (¼, ¼, ¼).", "definitions": "Permittivities are relative and at fixed strain, stiffnesses are at fixed field, and piezoelectric constants are the proper ones. All are those of one domain, with no part from moving walls, hopping defects or a change of phase. Axis 3 is c, from a cation to the anion that it bonds along c, and the tensors are averaged about it. d33f = e33/C33 and e31f = e31 − e33·C13/C33 are a clamped film's, kt² = e33²/(e33² + ε₀·ε33·C33), and the sound speed is the longitudinal one at open circuit. Stiffnesses are the slopes of the stress in the strained state, and C13 is that of σ3. The effective polar frequency is that at which one vibration with all the Born charges' strength would give the ions' part of the permittivity. The shifts are means along axis 3, for a field or a strain along it, and linearity is tested only there. Coordinations are Hoppe's effective ones.", "known_errors": ["Mean errors of r²SCAN+rVV10 against measurements at room temperature, with marks that were set beforehand: undoped wurtzites' stiffness, 5% on 15 values (mark 10%); undoped wurtzites' piezoelectric constants, 17% on 6 values (mark 20%); undoped wurtzites' static permittivity, 8% on 5 values (mark 15%); AlScN's stiffness, 5% on 14 values (mark 10%) and 8% on 6 changes with doping (mark 50%); AlScN's piezoelectric constants e, 10% on 11 values (mark 20%) and 22% on 2 changes with doping (mark 50%); AlScN's piezoelectric constants d, 13% on 7 values (mark 30%); d33 in wurtzite alloys other than AlScN, 57% on 4 values (mark 30%), which misses; their gain in d33, 37% on 6 changes with doping (mark 50%); AlN alloys' coupling, 36% on 7 values (mark 30%) and 65% on 2 changes with doping (mark 50%), which misses; AlN alloys' sound speed, 6% on 5 values (mark 7%) and 20% on 3 changes with doping (mark 50%); AlN alloys' static permittivity, 19% on 8 values (mark 20%); wurtzites' optical permittivity, 12% on 11 values (mark 10%) and 37% on 5 changes with doping (mark 50%), which misses.", "For AlN and its alloys alone, the sizes were off by these amounts: static permittivity −35 to +15% (9 values); constants e −13 to +24% (14 values); constants d −22 to +28% (9 values); coupling −4 to +94% (7 values); stiffness −16 to +14% (19 values); optical permittivity −6 to −3% (3 values).", "Most alloys' measured values are films' or resonators', and laboratories differ by up to about half, so that error may not all be the method's. Strained films, GaN's piezoelectric constants and hosts other than AlN, GaN and ZnO weren't checked against measurements.", "Against denser k-meshes, in three alloys, the semilocal permittivities, stiffnesses and e33 moved by 0.2% at most, and the shears' e by under 2%.", "In 8 polar cells VASP, along our DFT code's patterns of shifts, differed on average by 12.6% in the ions' part of ε33, 1.2% in e33 and 0.3% in C33.", "In 12 nitride alloys, the standard deviation between two or three quasi-random arrangements was 0 to 8% in e33, 1 to 12% in d33f and 0 to 5% in ε33."], "phases": {"wurtzite": {"static_permittivity_33": {"r²SCAN+rVV10": 9.49, "r²SCAN": 9.54, "PBEsol": 10.01, "LDA": 9.72}, "static_permittivity_11": {"r²SCAN+rVV10": 7.95, "r²SCAN": 7.97, "PBEsol": 8.39, "LDA": 8.18}, "optical_permittivity_33": {"r²SCAN+rVV10": 4.46, "r²SCAN": 4.44, "PBEsol": 4.85, "LDA": 4.74}, "optical_permittivity_11": {"r²SCAN+rVV10": 4.24, "r²SCAN": 4.22, "PBEsol": 4.59, "LDA": 4.5}, "e33_C_per_m2": {"r²SCAN+rVV10": 1.16, "r²SCAN": 1.1, "PBEsol": 1.29, "LDA": 1.36}, "e31_C_per_m2": {"r²SCAN+rVV10": -0.6, "r²SCAN": -0.58, "PBEsol": -0.66, "LDA": -0.69}, "e15_C_per_m2": {"r²SCAN+rVV10": -0.32, "r²SCAN": -0.31, "PBEsol": -0.37, "LDA": -0.39}, "d33f_pm_per_V": {"r²SCAN+rVV10": 2.74, "r²SCAN": 2.62, "PBEsol": 3.27, "LDA": 3.29}, "e31f_C_per_m2": {"r²SCAN+rVV10": -0.91, "r²SCAN": -0.87, "PBEsol": -1.03, "LDA": -1.08}, "thickness_coupling_kt2_percent": {"r²SCAN+rVV10": 3.6, "r²SCAN": 3.3, "PBEsol": 4.5, "LDA": 4.9}, "C33_GPa": {"r²SCAN+rVV10": 423, "r²SCAN": 420, "PBEsol": 395, "LDA": 414}, "C11_GPa": {"r²SCAN+rVV10": 446, "r²SCAN": 444, "PBEsol": 414, "LDA": 434}, "C12_GPa": {"r²SCAN+rVV10": 160, "r²SCAN": 157, "PBEsol": 155, "LDA": 164}, "C13_GPa": {"r²SCAN+rVV10": 114, "r²SCAN": 112, "PBEsol": 113, "LDA": 119}, "C44_GPa": {"r²SCAN+rVV10": 124, "r²SCAN": 125, "PBEsol": 113, "LDA": 118}, "sound_speed_along_c_km_per_s": {"r²SCAN+rVV10": 11.43, "r²SCAN": 11.4, "PBEsol": 11.14, "LDA": 11.3}, "gap_eV": {"r²SCAN+rVV10": 5.13, "r²SCAN": 5.14, "PBEsol": 4.35, "LDA": 4.64, "HSE06": 5.88}, "lattice_constants_A": {"r²SCAN+rVV10": [3.031, 4.934], "r²SCAN": [3.034, 4.94], "PBEsol": [3.039, 4.943], "LDA": [3.015, 4.905]}, "what_explains_them_in_r²SCAN+rVV10": {"c_over_a": 1.628, "mean_u": 0.3791, "least_and_most_buckling_of_a_column_A": [0.54, 0.72], "volume_per_cation_site_A3": 19.62, "density_g_per_cm3": 3.355, "by_element": {"Al": {"coordination": 4.0, "bond_A": 1.873, "bader_charge_e": 2.5, "born_charge_11_33_e": [2.53, 2.68], "shift_against_N_pm_per_MV_per_cm": 0.2, "shift_against_N_pm_per_percent_of_strain": 0.87}, "B": {"coordination": 4.0, "bond_A": 1.651, "bader_charge_e": 2.2, "born_charge_11_33_e": [2.33, 2.37], "shift_against_N_pm_per_MV_per_cm": 0.24, "shift_against_N_pm_per_percent_of_strain": -0.55}, "N": {"coordination": 3.8, "bond_A": 1.841, "bader_charge_e": -2.48, "born_charge_11_33_e": [-2.51, -2.66]}}, "mean_stress_in_the_plane_GPa": -5.3, "effective_polar_frequency_11_33_per_cm": [694, 629], "ions'_part_of_the_permittivity_33": {"linear": 5.04, "between fields of ±1 MV/cm": 5.04}, "with_the_ions_clamped": {"e33_C_per_m2": -0.5, "C33_GPa": 515}, "ions'_part_of_e33_C_per_m2": {"linear": 1.66, "between strains of ±0.5%": 1.66}}}}, "changes": {"from": "AlN with B on 8.33% of the cation sites, as a (0001) film at 0% biaxial strain", "the wurtzite phase's static permittivity along c": {"r²SCAN+rVV10": -0.12, "r²SCAN": -0.11, "PBEsol": -0.17, "LDA": -0.17, "methods_agree_on_the_sign": "yes"}, "the wurtzite phase's e33, in C/m²": {"r²SCAN+rVV10": -0.23, "r²SCAN": -0.24, "PBEsol": -0.22, "LDA": -0.22, "methods_agree_on_the_sign": "yes"}, "the wurtzite phase's d33 with its plane clamped, in pm/V": {"r²SCAN+rVV10": -0.77, "r²SCAN": -0.76, "PBEsol": -0.85, "LDA": -0.82, "methods_agree_on_the_sign": "yes"}, "the wurtzite phase's thickness coupling kt², in %": {"r²SCAN+rVV10": -1.8, "r²SCAN": -1.7, "PBEsol": -2.0, "LDA": -2.0, "methods_agree_on_the_sign": "yes"}, "the wurtzite phase's C33, in GPa": {"r²SCAN+rVV10": 27, "r²SCAN": 26, "PBEsol": 28, "LDA": 29, "methods_agree_on_the_sign": "yes"}}, "r²SCAN+rVV10_structure_of_the_wurtzite_phase": {"cell_A": [[9.092, 0.0, 0.0], [0.0, 10.498, 0.0], [0.0, 0.0, 9.868]], "fractional_positions": {"Al": "0.0007 0.9979 0.0006; 0.1681 0.2500 0.0003; 0.9990 0.1668 0.2501; 0.1726 0.4174 0.2545; 0.0051 0.0007 0.5007; 0.1726 0.2474 0.5009; 0.9997 0.1658 0.7516; 0.1729 0.4159 0.7440; 0.0013 0.4995 0.0007; 0.1690 0.7503 0.9998; 0.9971 0.6667 0.2505; 0.1719 0.9175 0.2557; 0.0066 0.5020 0.5011; 0.1739 0.7473 0.5016; 0.9991 0.6670 0.7514; 0.1706 0.9167 0.7439; 0.3341 0.9997 0.9987; 0.4986 0.2543 0.9932; 0.3370 0.1634 0.2534; 0.4976 0.4233 0.2525; 0.4941 0.2536 0.5045; 0.3355 0.1693 0.7452; 0.3348 0.4991 0.9923; 0.5018 0.7487 0.0039; 0.3379 0.6604 0.2543; 0.4997 0.9144 0.2551; 0.4963 0.7474 0.4950; 0.3388 0.6601 0.7445; 0.4980 0.9164 0.7441; 0.6647 0.0002 0.0002; 0.8327 0.2513 0.0014; 0.6649 0.1698 0.2502; 0.8306 0.4237 0.2516; 0.6598 0.0034 0.5008; 0.8333 0.2524 0.5010; 0.6646 0.1727 0.7510; 0.8279 0.4174 0.7501; 0.6621 0.5025 0.9985; 0.8285 0.7476 0.0049; 0.8283 0.9131 0.2517; 0.6567 0.5018 0.4983; 0.8303 0.7491 0.4950; 0.6617 0.6624 0.7495; 0.8305 0.9151 0.7496", "B": "0.3350 0.9994 0.5029; 0.4997 0.4172 0.7432; 0.3394 0.4952 0.5032; 0.6647 0.6667 0.2526", "N": "0.9996 0.9958 0.1928; 0.1694 0.2491 0.1928; 0.0014 0.1692 0.4397; 0.1884 0.4224 0.4494; 0.9992 0.9982 0.6902; 0.1658 0.2483 0.6891; 0.9996 0.1662 0.9425; 0.1670 0.4162 0.9352; 0.0033 0.4990 0.1924; 0.1702 0.7499 0.1930; 0.0028 0.6700 0.4396; 0.1875 0.9228 0.4486; 0.9998 0.4999 0.6907; 0.1694 0.7464 0.6906; 0.9988 0.6680 0.9433; 0.1683 0.9169 0.9356; 0.3363 0.9981 0.1870; 0.4997 0.2563 0.1872; 0.3360 0.1476 0.4473; 0.4793 0.4231 0.4430; 0.3355 0.0027 0.6699; 0.4999 0.2696 0.6954; 0.3337 0.1655 0.9358; 0.4990 0.4188 0.9157; 0.3338 0.4994 0.1815; 0.5164 0.7414 0.1999; 0.3342 0.6440 0.4479; 0.4805 0.9230 0.4469; 0.3515 0.4900 0.6774; 0.5013 0.7494 0.6840; 0.3353 0.6667 0.9366; 0.4990 0.9150 0.9367; 0.6642 0.0012 0.1918; 0.8320 0.2543 0.1915; 0.6628 0.1721 0.4409; 0.8323 0.4212 0.4422; 0.6646 0.0043 0.6903; 0.8340 0.2507 0.6905; 0.6662 0.1676 0.9406; 0.8311 0.4186 0.9415; 0.6635 0.5185 0.1955; 0.8139 0.7401 0.1979; 0.6640 0.6676 0.4202; 0.8314 0.9192 0.4414; 0.6474 0.4914 0.6915; 0.8290 0.7461 0.6864; 0.6652 0.6670 0.9370; 0.8321 0.9148 0.9416"}}, "run_times": ["one phase's search with PET-MAD, and its r²SCAN+rVV10 relaxations in our DFT code (96 atoms): 126 s on 4 vCPUs (AMD EPYC).", "one phase's search with PET-MAD, and its r²SCAN+rVV10 relaxations in our DFT code (96 atoms): 102 s on 8 vCPUs (AMD EPYC).", "one phase's r²SCAN+rVV10 relaxations in our DFT code as a clamped film, with starts and steps from PET-MAD (96 atoms): 115 s on 4 vCPUs (AMD EPYC).", "r²SCAN+rVV10 relaxations and responses to fields and strains, for 1 phase, in our DFT code (96 atoms): 637 s on 8 vCPUs (AMD EPYC).", "the phases relaxed again in r²SCAN, in our DFT code, with steps from PET-MAD (96 atoms): 72 s on 4 vCPUs (AMD EPYC).", "r²SCAN relaxations and responses to fields and strains, for 1 phase, in our DFT code (96 atoms): 452 s on 8 vCPUs (AMD EPYC).", "the phases relaxed again in PBEsol, in our DFT code, with steps from PET-MAD (96 atoms): 57 s on 4 vCPUs (AMD EPYC).", "PBEsol relaxations and responses to fields and strains, for 1 phase, in our DFT code (96 atoms): 310 s on 8 vCPUs (AMD EPYC).", "the phases relaxed again in LDA, in our DFT code, with steps from PET-MAD (96 atoms): 52 s on 4 vCPUs (AMD EPYC).", "LDA relaxations and responses to fields and strains, for 1 phase, in our DFT code (96 atoms): 240 s on 8 vCPUs (AMD EPYC).", "HSE06 single points in our DFT code, with a search for lower electronic states (96 atoms): 12 s on one H200."]}